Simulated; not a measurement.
{"formula": "Rb2IrF6", "space_group": "P-3m1", "property": "phonon spectrum", "method": {"name": "harmonic phonons by finite displacements in r²SCAN", "program": "The DFT code for the forces and phonopy 4.13 for the interpolation, with our own scripts for the force constants and sums", "known_error": "In our tests of r²SCAN on magnetic insulators, mostly with a U, the highest optical frequency at Γ, without any longitudinal shift, was typically 1% from the measured one and at worst 35% (17 crystals), and the entropy, which lacks the spins' part, up to 22% too low (4)."}, "notes": ["The force constants are from frozen waves at 4 distinct wavevectors, on a superlattice that is at least 9 Å across.", "The LO–TO splitting is from Born charges and ε∞ found by perturbation theory with PBEsol+U, on the crystal as relaxed in PBEsol+U, with a U of 2.5 eV on Ir, so the longitudinal modes and the highest frequency are less sure than the rest.", "On a superlattice under 10 Å across the displacements may be off by 5% or more, since it has few of the long waves on which they rest.", "The sums over the modes are given whether or not the crystal survives to each temperature, and leave out anharmonicity, thermal expansion and the spins' part.", "An instability between the calculated wavevectors could be missed, as could a weak one to a uniform strain.", "The Debye temperature is that of a Debye spectrum with the same mean frequency, and can lie far from the usual one, which rests on the sound waves.", "The dispersion's lines are in the reciprocal axes of the conventional cell, and run from Γ up to the wave that doubles the primitive cell. A point with * is interpolated, which is least sure for the lowest branches, and can make a real mode imaginary. At ζ = 0 the longitudinal modes have their shift for that direction. On a superlattice under 10 Å across, a low mode with * can be off by half or more, as one was in our test of HfVGe.", "The values leave out spin–orbit coupling.", "The remaining notes are on the crystal's structure and ground state.", "With spin–orbit coupling a gap in r²SCAN is usually too narrow, so it needn't be nearer the real one than the gap without.", "The magnetic orders were compared without spin–orbit coupling, which is strong on Ir, and can change which is lowest.", "r²SCAN can choose the wrong magnetic order, or give one to a crystal that really has none."], "caution": "The crystal's structure or ground state is in some doubt; see the notes after the results.", "values": {"has_imaginary_modes": false, "highest_frequency_cm-1": 600, "optical_frequencies_at_gamma_cm-1": [69, 69, 75, 77, 91, 93, 93, 95, 95, 203, 203, 216, 218, 218, 224, 266, 269, 269, 342, 342, 551, 552, 552, 600], "frequencies_at_zone_boundary_cm-1": {"M": [41, 46, 61, 64, 70, 80, 82, 83, 99, 102, 109, 109, 193, 211, 213, 215, 216, 223, 268, 272, 276, 313, 399, 534, 553, 596, 600], "A": [45, 45, 63, 63, 72, 80, 88, 88, 92, 92, 94, 104, 198, 200, 200, 208, 208, 247, 262, 275, 275, 384, 384, 545, 545, 590, 600], "L": [51, 58, 64, 65, 75, 82, 82, 84, 86, 98, 104, 119, 177, 194, 198, 205, 218, 240, 267, 274, 286, 369, 433, 545, 553, 566, 594]}, "dispersion_cm-1": {"(ζ, 0, 0)": {"ζ = 0": [0, 0, 0, 69, 69, 75, 77, 91, 93, 95, 95, 126, 203, 203, 216, 218, 219, 224, 266, 269, 276, 342, 342, 551, 552, 599, 600], "ζ = 1/4*": [25, 27, 48, 70, 70, 73, 79, 83, 98, 99, 102, 118, 198, 207, 214, 217, 219, 222, 268, 269, 276, 328, 370, 544, 552, 597, 600], "ζ = 1/2": [41, 46, 61, 64, 70, 80, 82, 83, 99, 102, 109, 109, 193, 211, 213, 215, 216, 223, 268, 272, 276, 313, 399, 534, 553, 596, 600]}, "(ζ, ζ, 0)": {"ζ = 0": [0, 0, 0, 69, 69, 75, 77, 91, 93, 95, 95, 126, 203, 203, 216, 218, 219, 224, 266, 269, 276, 342, 342, 551, 552, 599, 600], "ζ = 1/3*": [40, 58, 58, 65, 66, 66, 92, 92, 100, 100, 107, 108, 203, 203, 212, 215, 219, 219, 273, 273, 273, 356, 356, 533, 580, 580, 595], "ζ = 1/2": [41, 46, 61, 64, 70, 80, 82, 83, 99, 102, 109, 109, 193, 211, 213, 215, 216, 223, 268, 272, 276, 313, 399, 534, 553, 596, 600]}, "(0, 0, ζ)": {"ζ = 0": [0, 0, 0, 69, 69, 75, 91, 93, 93, 95, 95, 107, 203, 203, 216, 218, 218, 236, 266, 269, 269, 342, 342, 552, 552, 594, 600], "ζ = 1/4*": [27, 27, 46, 68, 68, 78, 89, 89, 95, 95, 98, 103, 200, 200, 205, 214, 214, 243, 264, 272, 272, 363, 363, 549, 549, 592, 600], "ζ = 1/2": [45, 45, 63, 63, 72, 80, 88, 88, 92, 92, 94, 104, 198, 200, 200, 208, 208, 247, 262, 275, 275, 384, 384, 545, 545, 590, 600]}}, "density_of_states": {"bin_width_cm-1": 40, "percent_of_modes": [3, 20, 22, 0, 6, 15, 11, 1, 2, 4, 2, 0, 0, 7, 8, 0]}, "mean_frequency_cm-1": 224, "mean_frequency_by_element_cm-1": {"Rb": 80, "Ir": 183, "F": 279}, "debye_temperature_of_the_mean_frequency_K": 429, "widest_gap_cm-1": 100, "branch_groups": [{"branches": 12, "range_cm-1": [0, 126], "kinetic_energy_percent": {"Rb": 50, "F": 34, "Ir": 17}}, {"branches": 6, "range_cm-1": [177, 247], "kinetic_energy_percent": {"F": 97}}, {"branches": 3, "range_cm-1": [262, 286], "kinetic_energy_percent": {"F": 91}}, {"branches": 2, "range_cm-1": [313, 433], "kinetic_energy_percent": {"F": 99}}, {"branches": 4, "range_cm-1": [533, 600], "kinetic_energy_percent": {"F": 86, "Ir": 14}}], "zero_point_energy_meV_per_atom": 41.6, "vibrational_free_energy_meV_per_atom": {"50 K": 41, "100 K": 36, "200 K": 17, "298 K": -12, "600 K": -141, "1000 K": -371}, "vibrational_entropy_J_per_K_mol_atoms": {"50 K": 5.0, "100 K": 12.5, "200 K": 24.1, "298 K": 32.4, "600 K": 48.6, "1000 K": 61.1}, "isochoric_heat_capacity_J_per_K_mol_atoms": {"50 K": 7.9, "100 K": 13.9, "200 K": 19.5, "298 K": 21.9, "600 K": 24.1, "1000 K": 24.6}, "isochoric_specific_heat_at_298_K_J_per_g_K": 0.413, "mean_on_site_force_constant_N_per_m": {"Rb": 35, "Ir": 810, "F": 118}, "rms_displacement_along_one_axis_at_298_K_Å": {"Rb": 0.139, "Ir": 0.109, "F": 0.152}, "rms_displacement_along_one_axis_at_0_K_Å": {"Rb": 0.052, "Ir": 0.035, "F": 0.071}, "rms_displacement_by_axis_at_298_K_Å": {"Rb": {"c": 0.146, "perpendicular to c": 0.135}, "Ir": {"c": 0.115, "perpendicular to c": 0.106}, "F": {"c": 0.156, "perpendicular to c": 0.149}}}, "structure": {"cell": {"a": 5.952, "c": 4.767}, "sites": [["Rb", "2d", "1/3", "2/3", 0.2887], ["Ir", "1a", 0, 0, 0], ["F", "6i", 0.1581, 0.8419, 0.7756]], "relaxed_in": "r²SCAN", "starting_structure": "a measured one from the Crystallography Open Database"}, "ground_state": {"method": "r²SCAN", "program": "dft", "energy_above_hull_meV_per_atom": 0, "magnetic_order": "antiferromagnetic"}, "notes_on_the_results": {"notes": ["The optical frequencies at Γ are without the shift of the longitudinal modes, which takes none above the highest.", "The zone's boundary is listed only where a wave doubles the cell. The softest mode there has 59% of its kinetic energy on Ir and 33% on F, and moves the atoms mostly along c.", "The forces are those of its calculated antiferromagnetic order at 0 K.", "The remaining notes are on the crystal's structure and ground state.", "Learned potentials relaxed some other structures of this formula and put them higher, and DFT didn't calculate them, so one may still be lower.", "Without a U, the gap in r²SCAN of a compound with moments on an open d shell can be several times too narrow.", "Spin–orbit coupling takes the ground state's largest spin moment from 0.52 to 0.27 μB."]}, "run_times": {"this_property": ["r²SCAN single point, 31 runs (spin-polarised): from 13 s (18 atoms, 240 k-points) to 1.8 min (36 atoms, 120 k-points) on 16 vCPUs, summing to 37 min.", "PBEsol+U single point, 5 runs (18 atoms, spin-polarised): from 9 s (36 k-points, light settings) to 25 s (196 k-points) on 4 vCPUs (AMD EPYC), summing to 65 s.", "PBEsol+U search for the lowest filling of the orbitals, 2 runs (18 atoms, 9 k-points, spin-polarised, light settings): 4 to 27 s each on 4 vCPUs (AMD EPYC).", "PBEsol+U relaxation (18 atoms, 36 k-points, spin-polarised, 6 steps): 19 s on 4 vCPUs (AMD EPYC).", "PBEsol+U single point with band energies, 2 runs (18 atoms, 196 k-points, spin-polarised): 11 s (bands at 9 k-points) and 14 s (bands at 47 k-points) on 16 vCPUs (AMD EPYC).", "PBEsol+U DFPT permittivity and Born charges with their ground state (18 atoms, 108 k-points, further k-points of its own for the field's response, spin-polarised): 43 s on 16 vCPUs (AMD EPYC).", "phonopy, phonon spectrum and thermal properties from given force constants (9 atoms): 2 s on 4 vCPUs (AMD EPYC).", "phonopy, phonon density of states from given force constants (9 atoms): 2 s on 4 vCPUs (AMD EPYC).", "phonopy, phonon dispersion from given force constants (9 atoms): 2 s on 4 vCPUs (AMD EPYC).", "Together these used 10 vCPU-hours."]}}